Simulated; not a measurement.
{"formula": "EuOsIrSi2", "space_group": "I-4m2", "property": "relaxed structure and formation energy", "method": {"name": "r²SCAN", "program": "our DFT code", "known_error": "On alloys and other crystals with few anions or none in our tests, it missed measured formation enthalpies by 0.05 eV per atom and volumes by 1.5% on average. Its competing phases and elements may have used any of our builds. Put on one zero, their energies agreed within 0.13 meV per atom in nine of ten, but about one magnetic run in fifty ended in another state."}, "notes": ["A learned potential took the relaxation's first steps, and DFT finished it. No distortion of lower symmetry was looked for, except any that an order of spins or orbitals brings, so the crystal may be unstable against one.", "The values with spin–orbit coupling rest on a further run, with no atom moved and the spins started along c. All the others leave it out. In our tests on six compounds, our DFT code and VASP differed by 0.01 eV per atom on average in the coupling's effect on the formation energy.", "The hull is built from a list of measured and predicted phases of these elements, in the same method. Most of those were relaxed by a learned potential and then loosely by DFT, which in a few left the potential's cell as it was.", "In our tests the cohesive energies of 22 transition metals missed by 0.4 eV per atom on average, and a compound carries its elements' errors in proportion.", "The states at the Fermi level are averaged over about 0.1 eV.", "Our list of phases has no other structure of this formula, so none was compared.", "r²SCAN puts Eu's filled 4f levels too high, which narrows the gap of a compound of divalent Eu or closes it, and its volume can be 5% too small. It also binds trivalent Eu too weakly, by about 0.6 eV for each Eu atom beyond its usual error, in our test against measurement.", "r²SCAN can choose the wrong magnetic order in a metal."], "structure": {"cell": {"a": 4.158, "c": 9.99}, "sites": [["Eu", "2a", 0, 0, 0], ["Os", "2c", 0, 0.5, 0.25], ["Ir", "2d", 0, 0.5, 0.75], ["Si", "4e", 0, 0, 0.3677]], "relaxed_in": "r²SCAN", "before_relaxation": {"source": "a guess, made by putting other elements into another crystal's structure, and relaxing or resizing it with learned potentials", "space_group": "I-4m2", "cell": {"a": 4.157, "c": 9.984}, "sites": [["Eu", "2a", 0, 0, 0], ["Os", "2c", 0, 0.5, 0.25], ["Ir", "2d", 0, 0.5, 0.75], ["Si", "4e", 0, 0, 0.3682]]}}, "values": {"formation_energy_eV_per_atom": -0.867, "energy_above_hull_meV_per_atom": 0, "cohesive_energy_eV_per_atom": 6.22, "band_gap_eV": 0.0, "states_at_fermi_level_per_eV_per_atom": 0.62, "unenhanced_sommerfeld_coefficient_mJ_per_K2_per_mol_of_atoms": 1.46, "density_g_per_cm3": 11.36, "volume_Å3_per_atom": 17.27, "magnetic_order": "ferromagnetic", "kind_of_order_is_decided_in_this_method": true, "net_moment_μB_per_formula_unit": 6.82, "formation_energy_with_spin_orbit_eV_per_atom": -0.856, "band_gap_with_spin_orbit_eV": 0.0, "states_at_fermi_level_with_spin_orbit_per_eV_per_atom": 0.7, "dimensions_of_bonding": 3, "is_polar": false, "nearest_neighbours_Å": {"Ir–Si": 2.39, "Os–Si": 2.39, "Eu–Si": 3.22}, "neighbours": {"Eu": "8 Si at 3.22 Å, 4 Os at 3.25 Å and 4 Ir at 3.25 Å [2 more Si at 3.67 Å]", "Os": "4 Si at 2.39 Å, 4 Ir at 2.94 Å and 4 Eu at 3.25 Å", "Ir": "4 Si at 2.39 Å, 4 Os at 2.94 Å and 4 Eu at 3.25 Å", "Si": "2 Os at 2.39 Å, 2 Ir at 2.39 Å, 1 Si at 2.64 Å and 4 Eu at 3.22 Å [1 more Eu at 3.67 Å]"}, "lowest_mixture_of_other_formulas": [{"formula": "Eu2OsIr3Si4", "space_group": "P-4m2", "share_of_atoms": 0.667, "formation_energy_eV_per_atom": -0.961, "structure_is_from": "our own calculations"}, {"formula": "EuOs2Si2", "space_group": "I4/mmm", "share_of_atoms": 0.333, "formation_energy_eV_per_atom": -0.634, "structure_is_by_analogy": true}], "energy_above_that_mixture_meV_per_atom": -15}, "notes_on_the_results": {"notes": ["The formation energy is relative to distorted bcc Eu (antiferromagnetic in r²SCAN), hcp Os, fcc Ir and diamond Si.", "The relaxed crystal is itself among the listed phases, one built by analogy with a form of SrOsIrSi₂."]}, "run_times": {"relaxation_and_ground_state": ["The learned potential PET-OMat, first guess at the structure, which DFT may not use (5 atoms): 13 s on 4 vCPUs (AMD EPYC).", "Our DFT code, r²SCAN single point, 7 runs (spin-polarised): from 7 s (5 atoms, 128 k-points) to 47 s (10 atoms, 256 k-points, light settings) on 4 vCPUs (Intel Xeon), summing to 3.2 min.", "Our DFT code, r²SCAN single point, 4 runs (spin-polarised): from 20 s (10 atoms, 256 k-points, light settings) to 73 s (20 atoms, 288 k-points) on 16 vCPUs (Intel Xeon), summing to 2.5 min.", "Our DFT code, r²SCAN relaxation, 2 runs (spin-polarised): 12 s (5 atoms, 512 k-points, 6 steps) and 1.8 min (20 atoms, 288 k-points, 4 steps) on 16 vCPUs (Intel Xeon).", "Our DFT code, r²SCAN single point with band energies (5 atoms, 1,152 k-points, bands at 284 k-points, spin-polarised): 23 s on 16 vCPUs (Intel Xeon).", "Our DFT code, r²SCAN single point with density of states (5 atoms, 243 k-points, 1,944-point k-mesh for the density of states, spin-polarised): 34 s on 4 vCPUs (Intel Xeon).", "Our DFT code, r²SCAN+SOC single point with density of states (5 atoms, 243 k-points, 1,944-point k-mesh for the density of states): 17 s on 16 vCPUs (Intel Xeon).", "Together these used 99 vCPU-minutes."]}}